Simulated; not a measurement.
{"series": "Ions by the loss of X from MoClX2, in the gas", "what_changes": "the ligand X", "about": "These values are gathered from the members' own records, and the series may have further members that aren't given here. A pair of members is compared in the methods that have both. The methods disagree on it if two put it in opposite orders, each by more than any stated margin, and it's otherwise too close to tell if one is within that margin. Signs are counted likewise. A percentage is null where the mean size is within the margin. Agreement between methods doesn't show that they're right.", "quantities": [{"quantity": "the threshold at 0 K of dissociative attachment, with the electron on what is lost, in eV", "methods_and_checks": ["A threshold is the least energy that an electron has to bring for the parts at rest, with no barrier or resonance calculated, and a negative one means that the step gives out energy. Single points in PySCF, in a triple-zeta basis with diffuse functions (quadruple zeta for CCSD(T)), on ωB97X-D3(BJ) structures, with a shared spin–orbit shift and, unless the value is vertical, zero-point energy. A member may never have been made. Each ion has the lowest form that any start reached. Other isomers weren't searched for, and may lie lower. Thresholds of attachment aren't checked against measurements."], "members": [{"member": "e⁻ + MoCp2Cl → MoCpCl + Cp⁻ (X = Cp)", "ωB97M-V": 1.83, "PBE0-D3(BJ)": 1.76, "r²SCAN-D4": 1.73, "B2GP-PLYP-D3(BJ)": 2.01}, {"member": "e⁻ + MoH2Cl → MoHCl + H⁻ (X = H)", "ωB97M-V": 1.7, "PBE0-D3(BJ)": 1.78, "r²SCAN-D4": 1.8, "B2GP-PLYP-D3(BJ)": 1.89, "CCSD(T)": 1.73}, {"member": "e⁻ + MoF2Cl → MoFCl + F⁻ (X = F)", "ωB97M-V": 2.0, "PBE0-D3(BJ)": 2.01, "r²SCAN-D4": 2.1, "B2GP-PLYP-D3(BJ)": 1.97, "CCSD(T)": 1.97}, {"member": "e⁻ + MoClBr2 → MoClBr + Br⁻ (X = Br)", "ωB97M-V": -0.03, "PBE0-D3(BJ)": 0.08, "r²SCAN-D4": 0.12, "B2GP-PLYP-D3(BJ)": 0.19, "CCSD(T)": 0.04}], "agreement": {"margin": 0.05, "all methods": {"on_each_member's_sign": {"agree": 3, "disagree": 0, "too_close_to_tell": 1}, "on_each_pair's_order": {"agree": 4, "disagree": 1, "too_close_to_tell": 1}}, "PBE0-D3(BJ) against ωB97M-V": {"on_each_member's_sign": {"agree": 3, "disagree": 0, "too_close_to_tell": 1}, "on_each_pair's_order": {"agree": 5, "disagree": 0, "too_close_to_tell": 1}, "mean_difference": 0.0325, "mean_absolute_difference_as_percent_of_the_mean_size": 4.9, "mean_absolute_difference_in_changes_between_members_as_percent_of_their_mean_size": 9.8}, "r²SCAN-D4 against ωB97M-V": {"on_each_member's_sign": {"agree": 3, "disagree": 0, "too_close_to_tell": 1}, "on_each_pair's_order": {"agree": 5, "disagree": 1}, "mean_difference": 0.0625, "mean_absolute_difference_as_percent_of_the_mean_size": 8.1, "mean_absolute_difference_in_changes_between_members_as_percent_of_their_mean_size": 12.1}, "B2GP-PLYP-D3(BJ) against ωB97M-V": {"on_each_member's_sign": {"agree": 3, "disagree": 0, "too_close_to_tell": 1}, "on_each_pair's_order": {"agree": 5, "disagree": 0, "too_close_to_tell": 1}, "mean_difference": 0.14, "mean_absolute_difference_as_percent_of_the_mean_size": 11.2, "mean_absolute_difference_in_changes_between_members_as_percent_of_their_mean_size": 12.2}, "CCSD(T) against ωB97M-V": {"on_each_member's_sign": {"agree": 2, "disagree": 0, "too_close_to_tell": 1}, "on_each_pair's_order": {"agree": 3, "disagree": 0}, "mean_difference": 0.0233, "mean_absolute_difference_as_percent_of_the_mean_size": 3.5, "mean_absolute_difference_in_changes_between_members_as_percent_of_their_mean_size": 4.9}}}, {"quantity": "the threshold at 0 K of dissociative ionisation, in eV", "methods_and_checks": ["A threshold is the least energy that an electron has to bring for the parts at rest, with no barrier or resonance calculated, and a negative one means that the step gives out energy. Single points in PySCF, in a triple-zeta basis with diffuse functions (quadruple zeta for CCSD(T)), on ωB97X-D3(BJ) structures, with a shared spin–orbit shift and, unless the value is vertical, zero-point energy. A member may never have been made. Each ion has the lowest form that any start reached. Other isomers weren't searched for, and may lie lower. The check that follows covers only the members that are marked as within it. On 16 measured thresholds of dissociative ionisation (of halomethanes, three hydrides and three carbonyls), ωB97M-V is off by a mean of 0.25 eV (2.1%), which passes the limit of 3% that was set beforehand, as do its trends."], "members": [{"member": "e⁻ + MoCp2Cl → MoCpCl⁺ + Cp + 2 e⁻ (X = Cp)", "ωB97M-V": 10.25, "PBE0-D3(BJ)": 9.99, "r²SCAN-D4": 9.9, "B2GP-PLYP-D3(BJ)": 10.43}, {"member": "e⁻ + MoH2Cl → MoHCl⁺ (rearranged) + H + 2 e⁻ (X = H)", "note": "MoHCl⁺ has 1 stretched or broken Mo–H bond (3.12 Å) and 1 new Cl–H contact at a bonding distance (1.29 Å). So this value isn't comparable with an intact ion's.", "ωB97M-V": 10.51, "PBE0-D3(BJ)": 10.47, "r²SCAN-D4": 10.81, "B2GP-PLYP-D3(BJ)": 10.48, "CCSD(T)": 10.54}, {"member": "e⁻ + MoF2Cl → MoFCl⁺ + F + 2 e⁻ (X = F)", "ωB97M-V": 14.08, "PBE0-D3(BJ)": 13.97, "r²SCAN-D4": 14.03, "B2GP-PLYP-D3(BJ)": 14.0, "CCSD(T)": 14.03}, {"member": "e⁻ + MoClBr2 → MoClBr⁺ + Br + 2 e⁻ (X = Br)", "ωB97M-V": 11.82, "PBE0-D3(BJ)": 11.86, "r²SCAN-D4": 11.85, "B2GP-PLYP-D3(BJ)": 11.86, "CCSD(T)": 11.82}], "agreement": {"margin": 0.05, "all methods": {"on_each_member's_sign": {"agree": 4, "disagree": 0}, "on_each_pair's_order": {"agree": 5, "disagree": 0, "too_close_to_tell": 1}}, "PBE0-D3(BJ) against ωB97M-V": {"on_each_member's_sign": {"agree": 4, "disagree": 0}, "on_each_pair's_order": {"agree": 6, "disagree": 0}, "mean_difference": -0.0925, "mean_absolute_difference_as_percent_of_the_mean_size": 1.0, "mean_absolute_difference_in_changes_between_members_as_percent_of_their_mean_size": 7.6}, "r²SCAN-D4 against ωB97M-V": {"on_each_member's_sign": {"agree": 4, "disagree": 0}, "on_each_pair's_order": {"agree": 6, "disagree": 0}, "mean_difference": -0.0175, "mean_absolute_difference_as_percent_of_the_mean_size": 1.6, "mean_absolute_difference_in_changes_between_members_as_percent_of_their_mean_size": 15.9}, "B2GP-PLYP-D3(BJ) against ωB97M-V": {"on_each_member's_sign": {"agree": 4, "disagree": 0}, "on_each_pair's_order": {"agree": 5, "disagree": 0, "too_close_to_tell": 1}, "mean_difference": 0.0275, "mean_absolute_difference_as_percent_of_the_mean_size": 0.7, "mean_absolute_difference_in_changes_between_members_as_percent_of_their_mean_size": 6.6}, "CCSD(T) against ωB97M-V": {"on_each_member's_sign": {"agree": 3, "disagree": 0}, "on_each_pair's_order": {"agree": 3, "disagree": 0}, "mean_difference": -0.00667, "mean_absolute_difference_as_percent_of_the_mean_size": 0.2, "mean_absolute_difference_in_changes_between_members_as_percent_of_their_mean_size": 2.2}}}, {"quantity": "the threshold at 0 K of dissociative attachment, with the electron on what remains, in eV", "methods_and_checks": ["A threshold is the least energy that an electron has to bring for the parts at rest, with no barrier or resonance calculated, and a negative one means that the step gives out energy. Single points in PySCF, in a triple-zeta basis with diffuse functions (quadruple zeta for CCSD(T)), on ωB97X-D3(BJ) structures, with a shared spin–orbit shift and, unless the value is vertical, zero-point energy. A member may never have been made. Each ion has the lowest form that any start reached. Other isomers weren't searched for, and may lie lower. Thresholds of attachment aren't checked against measurements."], "members": [{"member": "e⁻ + MoCp2Cl → MoCpCl⁻ + Cp (X = Cp)", "ωB97M-V": 2.7, "PBE0-D3(BJ)": 2.75, "r²SCAN-D4": 2.68, "B2GP-PLYP-D3(BJ)": 2.85}, {"member": "e⁻ + MoH2Cl → MoHCl⁻ + H (X = H)", "ωB97M-V": 0.71, "PBE0-D3(BJ)": 0.59, "r²SCAN-D4": 0.73, "B2GP-PLYP-D3(BJ)": 0.66, "CCSD(T)": 0.58}, {"member": "e⁻ + MoF2Cl → MoFCl⁻ + F (X = F)", "ωB97M-V": 3.49, "PBE0-D3(BJ)": 3.32, "r²SCAN-D4": 3.52, "B2GP-PLYP-D3(BJ)": 3.44, "CCSD(T)": 3.35}, {"member": "e⁻ + MoClBr2 → MoClBr⁻ + Br (X = Br)", "ωB97M-V": 0.73, "PBE0-D3(BJ)": 0.85, "r²SCAN-D4": 1.0, "B2GP-PLYP-D3(BJ)": 0.96, "CCSD(T)": 0.73}], "agreement": {"margin": 0.05, "all methods": {"on_each_member's_sign": {"agree": 4, "disagree": 0}, "on_each_pair's_order": {"agree": 5, "disagree": 0, "too_close_to_tell": 1}}, "PBE0-D3(BJ) against ωB97M-V": {"on_each_member's_sign": {"agree": 4, "disagree": 0}, "on_each_pair's_order": {"agree": 5, "disagree": 0, "too_close_to_tell": 1}, "mean_difference": -0.03, "mean_absolute_difference_as_percent_of_the_mean_size": 6.0, "mean_absolute_difference_in_changes_between_members_as_percent_of_their_mean_size": 10.1}, "r²SCAN-D4 against ωB97M-V": {"on_each_member's_sign": {"agree": 4, "disagree": 0}, "on_each_pair's_order": {"agree": 5, "disagree": 0, "too_close_to_tell": 1}, "mean_difference": 0.075, "mean_absolute_difference_as_percent_of_the_mean_size": 4.5, "mean_absolute_difference_in_changes_between_members_as_percent_of_their_mean_size": 8.5}, "B2GP-PLYP-D3(BJ) against ωB97M-V": {"on_each_member's_sign": {"agree": 4, "disagree": 0}, "on_each_pair's_order": {"agree": 5, "disagree": 0, "too_close_to_tell": 1}, "mean_difference": 0.07, "mean_absolute_difference_as_percent_of_the_mean_size": 6.3, "mean_absolute_difference_in_changes_between_members_as_percent_of_their_mean_size": 10.1}, "CCSD(T) against ωB97M-V": {"on_each_member's_sign": {"agree": 3, "disagree": 0}, "on_each_pair's_order": {"agree": 2, "disagree": 0, "too_close_to_tell": 1}, "mean_difference": -0.09, "mean_absolute_difference_as_percent_of_the_mean_size": 5.5, "mean_absolute_difference_in_changes_between_members_as_percent_of_their_mean_size": 5.0}}}]}